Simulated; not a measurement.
{"material": "amorphous Ti₀.₆Sc₀.₄O₁.₈ on InAs", "family": "amorphous insulators on silicon, germanium and other cubic channels", "design": {"channel": "InAs", "host": "Ti", "guest": "Sc", "share": 0.4, "nitrogen": 0}, "what": "one cell of amorphous Ti₀.₆Sc₀.₄O₁.₈", "formula": "Sc16Ti24O72", "method": "Quenched from the melt with the learned potential PET-MAD, which also gave the vibrations, and relaxed with its cell in r²SCAN (our DFT code). The gap with vibrations is from one snapshot, so its difference from the gap at rest is noisy. A gap is at Γ. It passes over one filled level for every 20 anions, and up to as many empty ones that are spread over fewer than ten atoms. The optical permittivity is from r²SCAN in VASP.", "check_against_measurements": {"summary": "This method failed its check, against internal photoemission from one group on 12 channels and photoemission from seven groups on silicon. Between channels, a change in the insulator's conduction edge over the channel's valence edge was 0.68 eV off (root mean square), where 0.5 was allowed and predicting no change gives 0.70. A change of insulator was 0.69 eV off for electrons, against 0.64, and 0.87 for holes, against 0.92. Without silica, both were about twice as far off as predicting no change. Against internal photoemission, the conduction edges of insulators other than silica lay 0.5 eV too low on silicon, on average, and 0.5 eV too high on germanium. Barriers for holes were 0.7 eV too high on average, and Al₂O₃'s and HfO₂'s on silicon 0.9 to 2.3 eV too high. Nine of the alloy channels weren't compared, SiGe among them. The channel's gap, which the barrier for electrons subtracts, is unchecked, as are the density, the permittivity and the bonds.", "properties": {}}, "caveats": ["By our own rule, a cell is partly crystallised if its cations' strongest Bragg peak is over half a perfect crystal's. Glassy ones have 0.15 to 0.4 of it, and some lie between.", "The hybrid's gaps of these glasses can miss those of real films by about 2 eV either way. Silica's is 9.9 eV against a measured 8.9 (Afanas'ev and Stesmans, 2000)."], "quench_ps": 13.8, "partly_crystallised": false, "density_g_cm3": 3.101, "optical_permittivity_zz": 3.867, "gap_ev": {"r2scan": 3.782, "hse06": 4.769, "dielectric_dependent_pbe0": 5.623, "dielectric_dependent_pbe0_with_vibrations": 5.302}, "cations": {"Sc": {"anions_around": 5.875, "median_bond_angstrom": 2.108}, "Ti": {"anions_around": 4.917, "median_bond_angstrom": 1.885}}, "largest_force_left_ev_angstrom": 0.053, "structure_from_learned_potential": {"lattice_angstrom": [[11.77, 0.0, 0.0], [0.0, 11.77, 0.0], [0.0, 0.0, 11.77]], "sites_fractional": [["O", 0.8679, 0.7469, 0.86], ["O", 0.347, 0.5916, 0.3928], ["O", 0.2842, 0.5013, 0.1977], ["O", 0.0977, 0.4495, 0.9211], ["Ti", 0.3225, 0.6485, 0.2412], ["Ti", 0.6358, 0.0872, 0.8428], ["Sc", 0.7964, 0.9891, 0.6477], ["Ti", 0.6843, 0.5027, 0.0274], ["O", 0.4131, 0.3074, 0.3739], ["O", 0.7601, 0.8887, 0.0544], ["O", 0.5834, 0.0442, 0.2782], ["Ti", 0.0609, 0.9097, 0.5521], ["O", 0.1018, 0.0442, 0.467], ["O", 0.6328, 0.3634, 0.0847], ["O", 0.5715, 0.249, 0.859], ["Ti", 0.6814, 0.9389, 0.3862], ["Sc", 0.3673, 0.5576, 0.6378], ["O", 0.1665, 0.7179, 0.8396], ["O", 0.7942, 0.3278, 0.7313], ["Sc", 0.9459, 0.5926, 0.9573], ["O", 0.1689, 0.1388, 0.9795], ["Sc", 0.037, 0.7205, 0.1879], ["O", 0.0559, 0.0471, 0.1724], ["Ti", 0.1436, 0.562, 0.8124], ["O", 0.9107, 0.1085, 0.6607], ["O", 0.2725, 0.5748, 0.9616], ["Ti", 0.2072, 0.1449, 0.422], ["O", 0.3471, 0.7378, 0.1102], ["O", 0.3955, 0.1675, 0.9531], ["O", 0.1626, 0.301, 0.4145], ["O", 0.727, 0.0507, 0.4912], ["O", 0.2605, 0.1782, 0.2574], ["O", 0.182, 0.7015, 0.2879], ["Sc", 0.155, 0.3794, 0.5693], ["O", 0.9654, 0.9619, 0.9892], ["O", 0.6719, 0.8547, 0.2454], ["O", 0.2467, 0.2882, 0.813], ["O", 0.9304, 0.8763, 0.6401], ["O", 0.5009, 0.6882, 0.9702], ["Ti", 0.6658, 0.644, 0.5916], ["Ti", 0.8454, 0.8832, 0.9274], ["Ti", 0.2878, 0.1785, 0.1063], ["O", 0.3557, 0.806, 0.4184], ["Ti", 0.4091, 0.9299, 0.4877], ["O", 0.994, 0.586, 0.7788], ["O", 0.5112, 0.6393, 0.5727], ["O", 0.0733, 0.5686, 0.1014], ["O", 0.9132, 0.7124, 0.0654], ["Ti", 0.1914, 0.4823, 0.0619], ["O", 0.6914, 0.5035, 0.6494], ["Ti", 0.5215, 0.7442, 0.1037], ["Sc", 0.6242, 0.3857, 0.755], ["Ti", 0.2504, 0.7503, 0.9759], ["O", 0.7676, 0.9819, 0.8323], ["O", 0.0629, 0.7674, 0.4773], ["O", 0.2579, 0.6882, 0.5925], ["O", 0.8882, 0.656, 0.2925], ["Ti", 0.1895, 0.6689, 0.4557], ["Sc", 0.2841, 0.4232, 0.3638], ["O", 0.8081, 0.8538, 0.4306], ["Ti", 0.1343, 0.2769, 0.9182], ["Ti", 0.6541, 0.1899, 0.5473], ["O", 0.2046, 0.4899, 0.6973], ["Sc", 0.4981, 0.7053, 0.4128], ["O", 0.9332, 0.8585, 0.2235], ["O", 0.673, 0.1167, 0.6907], ["O", 0.1604, 0.8965, 0.6553], ["Ti", 0.6536, 0.9951, 0.1472], ["O", 0.9987, 0.2405, 0.8565], ["O", 0.1998, 0.3234, 0.0677], ["O", 0.5263, 0.901, 0.0777], ["Ti", 0.3985, 0.2981, 0.8514], ["Sc", 0.4205, 0.9899, 0.973], ["O", 0.3071, 0.876, 0.9043], ["O", 0.1448, 0.5217, 0.4616], ["Sc", 0.1388, 0.984, 0.043], ["O", 0.447, 0.2157, 0.1508], ["O", 0.4428, 0.4299, 0.7599], ["O", 0.6203, 0.1065, 0.0212], ["Ti", 0.8415, 0.7019, 0.4276], ["Sc", 0.4444, 0.1473, 0.3107], ["Ti", 0.9197, 0.9886, 0.1493], ["Sc", 0.7885, 0.7485, 0.1713], ["Sc", 0.8305, 0.4228, 0.5834], ["Sc", 0.4423, 0.5516, 0.8914], ["O", 0.5221, 0.0002, 0.8327], ["O", 0.3355, 0.4134, 0.5386], ["O", 0.388, 0.9123, 0.632], ["O", 0.5196, 0.1501, 0.4726], ["Sc", 0.2911, 0.8044, 0.7235], ["O", 0.6852, 0.6624, 0.4328], ["O", 0.5451, 0.2945, 0.6227], ["Ti", 0.5417, 0.2516, 0.0323], ["O", 0.9904, 0.3459, 0.6185], ["O", 0.6169, 0.5013, 0.8896], ["O", 0.3361, 0.0441, 0.4028], ["O", 0.4237, 0.3817, 0.9743], ["Sc", 0.8989, 0.7168, 0.6972], ["O", 0.7312, 0.7584, 0.6647], ["O", 0.4872, 0.6728, 0.2471], ["O", 0.2843, 0.1963, 0.5594], ["O", 0.8285, 0.4862, 0.9958], ["Ti", 0.9254, 0.2446, 0.722], ["O", 0.1386, 0.8064, 0.0625], ["O", 0.8665, 0.6063, 0.5538], ["Ti", 0.4163, 0.2747, 0.5297], ["O", 0.6661, 0.642, 0.1081], ["O", 0.3022, 0.0212, 0.0988], ["O", 0.7889, 0.0601, 0.196], ["O", 0.5617, 0.8742, 0.4585], ["O", 0.7471, 0.3022, 0.501], ["O", 0.3804, 0.6561, 0.7746]]}, "structure_after_r2scan": {"lattice_angstrom": [[11.87, 0.058, -0.092], [0.058, 11.069, -0.063], [-0.092, -0.063, 12.309]], "sites_fractional": [["O", 0.8625, 0.7314, 0.8587], ["O", 0.3457, 0.5837, 0.379], ["O", 0.2763, 0.4944, 0.1931], ["O", 0.0997, 0.4417, 0.9196], ["Ti", 0.3133, 0.6507, 0.2378], ["Ti", 0.6368, 0.0654, 0.8461], ["Sc", 0.7865, 0.9544, 0.6577], ["Ti", 0.6945, 0.5091, 0.0188], ["O", 0.4458, 0.3193, 0.3957], ["O", 0.748, 0.8903, 0.0561], ["O", 0.6003, 0.0537, 0.2946], ["Ti", 0.0502, 0.933, 0.5964], ["O", 0.1014, 0.0625, 0.5067], ["O", 0.654, 0.3629, 0.0753], ["O", 0.5783, 0.2411, 0.8559], ["Ti", 0.6744, 0.9364, 0.3886], ["Sc", 0.3557, 0.5583, 0.652], ["O", 0.1218, 0.6883, 0.88], ["O", 0.7956, 0.3075, 0.7099], ["Sc", 0.957, 0.6045, 0.9545], ["O", 0.1552, 0.1041, 0.9195], ["Sc", 0.0391, 0.7298, 0.1881], ["O", 0.0508, 0.0858, 0.161], ["Ti", 0.1183, 0.5435, 0.8027], ["O", 0.9247, 0.0692, 0.6511], ["O", 0.2863, 0.5681, 0.9764], ["Ti", 0.2127, 0.1429, 0.4521], ["O", 0.3414, 0.7406, 0.1102], ["O", 0.4092, 0.164, 0.9629], ["O", 0.1741, 0.3012, 0.4177], ["O", 0.7271, 0.0296, 0.5064], ["O", 0.3079, 0.245, 0.2472], ["O", 0.1805, 0.7167, 0.2874], ["Sc", 0.1361, 0.4135, 0.5475], ["O", 0.9561, 0.9695, 0.9996], ["O", 0.6804, 0.8606, 0.2453], ["O", 0.269, 0.2821, 0.8109], ["O", 0.9267, 0.8411, 0.6482], ["O", 0.4989, 0.7074, 0.9743], ["Ti", 0.6468, 0.6458, 0.5866], ["Ti", 0.8458, 0.8686, 0.9447], ["Ti", 0.3242, 0.2005, 0.1067], ["O", 0.3469, 0.8107, 0.4273], ["Ti", 0.413, 0.946, 0.4857], ["O", 0.9749, 0.5544, 0.7621], ["O", 0.4965, 0.6363, 0.5766], ["O", 0.0794, 0.5749, 0.0944], ["O", 0.9132, 0.7319, 0.058], ["Ti", 0.1937, 0.4755, 0.0556], ["O", 0.6985, 0.513, 0.6574], ["Ti", 0.5144, 0.7495, 0.111], ["Sc", 0.6336, 0.3852, 0.7582], ["Ti", 0.2356, 0.7434, 0.9818], ["O", 0.7689, 0.9628, 0.8384], ["O", 0.0903, 0.8149, 0.4913], ["O", 0.2641, 0.7026, 0.5983], ["O", 0.8812, 0.6503, 0.282], ["Ti", 0.1984, 0.7073, 0.459], ["Sc", 0.2991, 0.4039, 0.3492], ["O", 0.801, 0.8337, 0.4261], ["Ti", 0.1463, 0.2571, 0.8929], ["Ti", 0.6477, 0.1701, 0.5578], ["O", 0.196, 0.4864, 0.6899], ["Sc", 0.4825, 0.6908, 0.4112], ["O", 0.9352, 0.8748, 0.2204], ["O", 0.6672, 0.0918, 0.6965], ["O", 0.1503, 0.9116, 0.6974], ["Ti", 0.6579, 0.0053, 0.1532], ["O", 0.0189, 0.2538, 0.8059], ["O", 0.2097, 0.3024, 0.0436], ["O", 0.5164, 0.9165, 0.0984], ["Ti", 0.4145, 0.2966, 0.8544], ["Sc", 0.4139, 0.9785, 0.9768], ["O", 0.2912, 0.8707, 0.9084], ["O", 0.1327, 0.5573, 0.4614], ["Sc", 0.1326, 0.9997, 0.043], ["O", 0.4882, 0.201, 0.1521], ["O", 0.4498, 0.4328, 0.7662], ["O", 0.6397, 0.1008, 0.0098], ["Ti", 0.8199, 0.6768, 0.4141], ["Sc", 0.4578, 0.1608, 0.3172], ["Ti", 0.9201, 0.0131, 0.1476], ["Sc", 0.7901, 0.7501, 0.1678], ["Sc", 0.8187, 0.4112, 0.5698], ["Sc", 0.446, 0.5621, 0.8959], ["O", 0.5187, 0.9768, 0.8475], ["O", 0.3278, 0.4171, 0.5394], ["O", 0.387, 0.928, 0.6228], ["O", 0.5121, 0.1229, 0.4873], ["Sc", 0.2975, 0.8257, 0.7227], ["O", 0.6643, 0.6371, 0.4344], ["O", 0.5477, 0.2924, 0.6301], ["Ti", 0.5607, 0.2476, 0.0279], ["O", 0.9784, 0.3365, 0.5858], ["O", 0.6238, 0.5086, 0.886], ["O", 0.3308, 0.053, 0.3861], ["O", 0.4399, 0.3845, 0.976], ["Sc", 0.8728, 0.6879, 0.6984], ["O", 0.715, 0.7715, 0.6545], ["O", 0.4783, 0.6829, 0.2488], ["O", 0.3019, 0.1821, 0.5687], ["O", 0.8377, 0.494, 0.9927], ["Ti", 0.9323, 0.2282, 0.6912], ["O", 0.1367, 0.8181, 0.0722], ["O", 0.8639, 0.5948, 0.5389], ["Ti", 0.421, 0.2827, 0.5419], ["O", 0.6616, 0.6448, 0.1087], ["O", 0.2944, 0.0428, 0.0994], ["O", 0.7859, 0.0875, 0.1841], ["O", 0.5542, 0.8651, 0.4505], ["O", 0.7286, 0.2866, 0.4958], ["O", 0.3614, 0.6639, 0.7864]]}, "run_times": ["r²SCAN and HSE06 on the channel's crystal in our DFT code (8 atoms): 52 s on 16 vCPUs (AMD EPYC).", "melt, quench and vibrations of the glass with PET-MAD, 6 runs (112 atoms): 1,436 to 2,249 s each on 4 vCPUs (AMD EPYC, Intel Xeon).", "r²SCAN relaxation of the glass in our DFT code, 6 runs (112 atoms): 162 to 376 s each on 16 vCPUs (AMD EPYC, Intel Xeon).", "levels of the glass in our DFT code, once with HSE06 and twice with dielectric-dependent PBE0, 6 runs (112 atoms): 349 to 673 s each on 16 vCPUs (AMD EPYC, Intel Xeon).", "melt and quench of the insulator on the channel with PET-MAD, 10 runs (254 atoms): 807 to 1,622 s each on 16 vCPUs (AMD EPYC, Intel Xeon).", "r²SCAN relaxation of the stack in our DFT code, 10 runs (254 atoms): 302 to 685 s each on 16 vCPUs (AMD EPYC, Intel Xeon)."]}